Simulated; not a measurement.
{"series": "Au on Ga's site in GaN, at each charge, as a scatterer of heat", "what_changes": "the charge", "about": "These values are gathered from the members' own records, and the series may have further members that aren't given here. A pair of members is compared in the methods that have both. The methods disagree on it if two put it in opposite orders, each by more than any stated margin, and it's otherwise too close to tell if one is within that margin. Signs are counted likewise. A percentage is null where the mean size is within the margin. Agreement between methods doesn't show that they're right.", "quantities": [{"quantity": "the thermal resistivity that 1e20 defects per cm³ add at 300 K, in m K/kW", "methods_and_checks": ["Each value is from VASP's force constants in that method, our T-matrix for one defect, and phono3py's Boltzmann equation, with our own sum over the three lowest branches. HSE06 and PBEsol take part of their force constants from r²SCAN, so the three aren't independent. Scattering by free carriers is left out, and for dopants that give them the measured added resistivity is typically four times r²SCAN's. For other impurities r²SCAN's is typically off by a factor of 1.6, either way. Both missed our pass mark of 1.5. Defects nearly always lower the conductivity, so the tally of signs says little here."], "members": [{"member": "a charge of +1", "r²SCAN": 7.55, "HSE06": 7.3, "PBEsol": 7.44}, {"member": "a charge of −2", "note": "It's rough in PBEsol, for a reason that its own record gives.", "r²SCAN": 9.82, "PBEsol": 10.1}], "agreement": {"all methods": {"on_each_member's_sign": {"agree": 2, "disagree": 0}, "on_each_pair's_order": {"agree": 1, "disagree": 0}}, "PBEsol against r²SCAN": {"on_each_member's_sign": {"agree": 2, "disagree": 0}, "on_each_pair's_order": {"agree": 1, "disagree": 0}, "mean_difference": 0.085, "mean_absolute_difference_as_percent_of_the_mean_size": 2.2, "mean_absolute_difference_in_changes_between_members_as_percent_of_their_mean_size": 17.2}}}, {"quantity": "the fall in the conductivity, as a mean over directions, at 300 K with 1e20 defects per cm³, in per cent", "methods_and_checks": ["Each value is from VASP's force constants in that method, our T-matrix for one defect, and phono3py's Boltzmann equation, with our own sum over the three lowest branches. HSE06 and PBEsol take part of their force constants from r²SCAN, so the three aren't independent. Scattering by free carriers is left out, and for dopants that give them the measured added resistivity is typically four times r²SCAN's. For other impurities r²SCAN's is typically off by a factor of 1.6, either way. Both missed our pass mark of 1.5. Defects nearly always lower the conductivity, so the tally of signs says little here."], "members": [{"member": "a charge of +1", "r²SCAN": 64.1, "HSE06": 63.1, "PBEsol": 62.2}, {"member": "a charge of −2", "note": "It's rough in PBEsol, for a reason that its own record gives.", "r²SCAN": 69.9, "PBEsol": 69.0}], "agreement": {"margin": 1.0, "all methods": {"on_each_member's_sign": {"agree": 2, "disagree": 0}, "on_each_pair's_order": {"agree": 1, "disagree": 0}}, "PBEsol against r²SCAN": {"on_each_member's_sign": {"agree": 2, "disagree": 0}, "on_each_pair's_order": {"agree": 1, "disagree": 0}, "mean_difference": -1.4, "mean_absolute_difference_as_percent_of_the_mean_size": 2.1, "mean_absolute_difference_in_changes_between_members_as_percent_of_their_mean_size": 17.2}}}, {"quantity": "the guest's mean stiffness against being moved alone, as a change in per cent from that of the atom that it replaces", "methods_and_checks": ["Each value is from VASP's force constants in that method, our T-matrix for one defect, and phono3py's Boltzmann equation, with our own sum over the three lowest branches. HSE06 and PBEsol take part of their force constants from r²SCAN, so the three aren't independent. Scattering by free carriers is left out, and for dopants that give them the measured added resistivity is typically four times r²SCAN's. For other impurities r²SCAN's is typically off by a factor of 1.6, either way. Both missed our pass mark of 1.5."], "members": [{"member": "a charge of +1", "r²SCAN": -54.0, "HSE06": -53.0, "PBEsol": -49.0}, {"member": "a charge of −2", "note": "It's rough in PBEsol, for a reason that its own record gives.", "r²SCAN": -64.0, "PBEsol": -66.0}], "agreement": {"margin": 2.0, "all methods": {"on_each_member's_sign": {"agree": 2, "disagree": 0}, "on_each_pair's_order": {"agree": 1, "disagree": 0}}, "PBEsol against r²SCAN": {"on_each_member's_sign": {"agree": 2, "disagree": 0}, "on_each_pair's_order": {"agree": 1, "disagree": 0}, "mean_difference": 1.5, "mean_absolute_difference_as_percent_of_the_mean_size": 5.9, "mean_absolute_difference_in_changes_between_members_as_percent_of_their_mean_size": 70.0}}}]}